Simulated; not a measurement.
{"formula": "MgRhPdSn", "space_group": "F-43m", "property": "relaxed structure and formation energy", "method": {"name": "r²SCAN", "program": "dft", "known_error": "On alloys and other crystals with few anions or none in our tests, it missed measured formation enthalpies by 0.05 eV per atom and volumes by 1.5% on average. Its competing phases and elements may have used any of our builds. Put on one zero, their energies agreed within 0.13 meV per atom in nine of ten, but about one magnetic run in fifty ended in another state."}, "notes": ["A learned potential took the relaxation's first steps, and DFT finished it. No distortion of lower symmetry was looked for, except any that an order of spins or orbitals brings, so the crystal may be unstable against one.", "The values with spin–orbit coupling rest on a further run, with no atom moved. All the others leave it out.", "The hull is built from a list of measured and predicted phases of these elements, in the same method. Most of those were relaxed by a learned potential and then loosely by DFT, which in a few left the potential's cell as it was.", "In our tests the cohesive energies of 22 transition metals missed by 0.4 eV per atom on average, and a compound carries its elements' errors in proportion.", "The states at the Fermi level are averaged over about 0.1 eV.", "Our list of phases has no other structure of this formula, so none was compared.", "r²SCAN puts grey tin, the reference for Sn, about 0.1 eV per atom too far below white tin, the metal (against the real difference in Mehl et al., arXiv:2010.07168). So a metal's formation energy can be about 0.1 eV too high for each Sn atom, as our fit to measured intermetallics also finds, with a wide scatter. That changes its energy above the hull only where elemental Sn is a competing phase."], "values": {"formation_energy_eV_per_atom": -0.622, "energy_above_hull_meV_per_atom": 45, "cohesive_energy_eV_per_atom": 4.25, "band_gap_eV": 0.0, "states_at_fermi_level_per_eV_per_atom": 0.55, "unenhanced_sommerfeld_coefficient_mJ_per_K2_per_mol_of_atoms": 1.29, "density_g_per_cm3": 9.08, "volume_Å3_per_atom": 16.11, "magnetic_order": "none", "formation_energy_with_spin_orbit_eV_per_atom": -0.617, "band_gap_with_spin_orbit_eV": 0.0, "states_at_fermi_level_with_spin_orbit_per_eV_per_atom": 0.55, "dimensions_of_bonding": 3, "is_polar": false, "nearest_neighbours_Å": {"Mg–Rh": 2.76, "Pd–Sn": 2.76, "Rh–Sn": 2.76}, "neighbours": {"Mg": "4 Rh at 2.76 Å, 4 Pd at 2.76 Å and 6 Sn at 3.18 Å", "Rh": "4 Mg at 2.76 Å, 4 Sn at 2.76 Å and 6 Pd at 3.18 Å", "Pd": "4 Sn at 2.76 Å, 4 Mg at 2.76 Å and 6 Rh at 3.18 Å", "Sn": "4 Rh at 2.76 Å, 4 Pd at 2.76 Å and 6 Mg at 3.18 Å"}, "lowest_mixture_of_other_formulas": [{"formula": "MgPd2Sn", "space_group": "Fm-3m", "share_of_atoms": 0.5, "formation_energy_eV_per_atom": -0.666, "structure_is_from": "the Materials Project"}, {"formula": "MgRh2Sn", "space_group": "Fm-3m", "share_of_atoms": 0.5, "formation_energy_eV_per_atom": -0.668, "structure_is_from": "the Materials Project"}], "energy_above_that_mixture_meV_per_atom": 45}, "structure": {"cell": {"a": 6.364}, "sites": [["Mg", "4a", 0, 0, 0], ["Rh", "4c", 0.25, 0.25, 0.25], ["Pd", "4d", 0.75, 0.75, 0.75], ["Sn", "4b", 0.5, 0.5, 0.5]], "relaxed_in": "r²SCAN", "before_relaxation": {"source": "a calculated one from the Alexandria database", "space_group": "F-43m", "cell": {"a": 6.417}, "sites": [["Mg", "4a", 0, 0, 0], ["Rh", "4c", 0.25, 0.25, 0.25], ["Pd", "4d", 0.75, 0.75, 0.75], ["Sn", "4b", 0.5, 0.5, 0.5]]}}, "notes_on_the_results": {"notes": ["The formation energy is relative to hcp Mg, fcc Rh, fcc Pd (ferromagnetic in r²SCAN, unlike the real metal; the moments lower that metal by about 10 meV per Pd atom) and grey Sn.", "No lower state came from starting with parallel or opposed spins."]}, "run_times": {"relaxation_and_ground_state": ["The learned potential PET-MAD, first guess at the structure, which DFT may not use (4 atoms): 12 s on 4 vCPUs (Intel Xeon).", "r²SCAN single point, 7 runs: from 5 s (4 atoms, 8×8×8 k-mesh, light settings) to 18 s (8 atoms, 256 k-points, spin-polarised, light settings) on 4 vCPUs, summing to 68 s.", "r²SCAN relaxation, 2 runs (4 atoms): 11 s (9×9×9 k-mesh, 2 steps) and 18 s (15×15×15 k-mesh, 4 steps) on 4 vCPUs.", "r²SCAN single point with band energies (4 atoms, 9×9×9 k-mesh, bands at 132 k-points): 11 s on 4 vCPUs (AMD EPYC).", "r²SCAN single point with density of states (4 atoms, 13×13×13 k-mesh): 12 s on 4 vCPUs (AMD EPYC).", "r²SCAN+SOC single point with density of states (4 atoms, 13×13×13 k-mesh): 7 s on 16 vCPUs (AMD EPYC).", "Together these used 11 vCPU-minutes."]}}